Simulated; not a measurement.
{"formula": "DyH2Br", "space_group": "R-3m", "property": "refractive index and optical absorption", "method": {"name": "r²SCAN+rVV10 by independent particles, moved to HSE06's gap, without excitons, local fields, phonons or spin–orbit coupling", "program": "our DFT code", "known_error": "We have no test with 4f electrons held in the core, and in our tests on 54 other crystals with direct gaps over 1.2 eV, it missed the refractive index measured below the gap by 3% on average."}, "notes": ["Local fields would lower the index and the absorption most for light polarised perpendicular to its layers. In our tests on four layered semiconductors, that index less the one within the layers was 0.2 to 0.6 too high, so a large birefringence may be half the real one, and a small one many times too small or of the wrong sign. The 4f electrons of Dy are held in the core, so every transition from or to them is missing, and the real crystal can absorb light below these onsets.", "The onsets share the error of HSE06's gap. In our tests on six semiconductors with 4f electrons in the core, HSE06's gap was narrower than the measured one, mostly an edge of absorption, by 0.35 eV on average and by up to 0.6.", "The remaining notes are on the crystal's structure and ground state.", "Dy is calculated as trivalent, with its 4f electrons held in the core, so their moment and levels are left out. Its PAW file is pslibrary's, regenerated with an added f projector that was set by agreement with VASP.", "The gap in r²SCAN+rVV10 is typically 20 to 30% too narrow, by our tests."], "values": {"refractive_index_at_long_wavelengths": 2.26, "electronic_permittivity": 5.11, "refractive_index_at_589_nm": 2.42, "refractive_index_at_589_nm_by_polarisation": {"across c": 2.5, "along c": 2.24}, "birefringence_at_long_wavelengths": 0.154, "birefringence_at_589_nm": 0.262, "abbe_number": null, "onset_of_direct_absorption_at_1_per_μm_eV": 2.71, "onset_above_band_gap_eV": 0.32, "onset_of_direct_absorption_at_10_per_μm_eV": 2.71, "direct_absorption_at_589_nm_per_μm": 0, "efficiency_of_an_ideal_solar_cell_0.5_μm_thick_by_direct_absorption_percent": 7.4}, "structure": {"cell": {"a": 3.729, "c": 30.749}, "sites": [["Dy", "6c", 0, 0, 0.1149], ["H", "6c", 0, 0, 0.1866], ["H", "6c", 0, 0, 0.4546], ["Br", "6c", 0, 0, 0.2813]], "relaxed_in": "r²SCAN+rVV10", "starting_structure": "a calculated one, made by putting other elements into a structure from the Materials Project or the Crystallography Open Database and relaxing it with the learned potential PET-OMat"}, "ground_state": {"method": "r²SCAN+rVV10", "program": "our DFT code", "energy_above_hull_meV_per_atom": 0, "magnetic_order_without_4f_moments": "none"}, "notes_on_the_results": {"notes": ["Every transition is moved up by 0.42 eV, which makes the least direct gap 2.71 eV, as in HSE06. The band gap in HSE06 is 2.39 eV, and without phonons nothing is absorbed between the two.", "The transition across r²SCAN+rVV10's least direct gap, at Γ, is allowed: its Kane energy 2|p|²/m is 11.20 eV, as a mean over polarisations (17 across c and 0.00 along c). That is summed over the 2 transitions within about 0.03 eV of the lowest.", "Some polarisation reaches 1 per μm at 2.71 eV, and at 2.86 eV all of them do, a spread of 0.15 eV. By axis, it is first reached at 2.71 eV across c and 2.86 eV along c.", "Up to 10 eV, the mean ε₂, smoothed by 0.1 eV, has peaks of 2.0 at 2.9 eV, 5.5 at 5.6 eV and 7.5 at 7.2 eV.", "The mean index rises by 0.2560 from 656 to 486 nm, for an Abbe number of 5.5, which doesn't count, since the crystal absorbs at or near those wavelengths.", "Sunlight (AM1.5G) offers 7.6 mA/cm² above the band gap of 2.39 eV, of which a film 500 nm thick on a mirror, with no reflection at its front, absorbs 3.9 by direct transitions. With only the radiative loss of a perfect absorber with that gap, a film's efficiency would be 7.4%. With so indirect a gap a real film also absorbs with a phonon's help, as silicon does, and could be far more efficient."]}, "run_times": {"this_property": ["Our DFT code, HSE06 single point with band energies (8 atoms, 100 k-points, bands at 2 k-points): 47 s on 16 vCPUs (Intel Xeon).", "Our DFT code, r²SCAN+rVV10 single point with independent-particle optics (8 atoms, 169 k-points, 57 bands, k·p interpolation between the k-points): 42 s on 4 vCPUs (Intel Xeon).", "Our DFT code, r²SCAN+rVV10 single point with independent-particle optics (8 atoms, 169 k-points, 1 k-point for the optics, 23 empty bands): 21 s on 4 vCPUs (Intel Xeon).", "Together these used 17 vCPU-minutes."]}}